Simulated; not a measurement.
{"formula": "FePd3O6", "space_group": "Cmmm", "property": "magnetic ordering temperature, exchange couplings and magnons", "method": {"name": "r²SCAN+U (U = 2.5 eV on Fe) fit to collinear orders' energies, with a classical Monte Carlo", "program": "The DFT code and UppASD 6.0.2", "known_error": "On oxides and fluorides with a U it was mostly too low, and came within a quarter of the measured ordering temperature for 7 of 9 in our first test but only 1 of 11 in a second, where it gave 0.1 to 2 times the measured one, and it was far too high for a ferromagnetic iodide."}, "notes": ["The couplings are from the energies of collinear orders, with the relaxed crystal held. 16 runs were made, in cells of up to 40 atoms. The k-meshes have 45 to 105 points.", "The Curie–Weiss temperature is much rougher than an ordering temperature, and can have the wrong sign where couplings compete.", "A coupling's neighbours are the number of such pairs that an atom of its first site has, on average.", "With the same couplings, quantum spins S would have mean-field and Curie–Weiss temperatures (S + 1)/S times as large as these classical ones.", "With a U the couplings and magnons may still be too strong. Classical spins order too low, which can hide that in the temperature.", "The remaining notes are on the crystal's structure and ground state.", "In our tests on oxides, the gap in r²SCAN with a U missed measured ones by 0.5 eV on average, and was about as often too wide as too narrow.", "r²SCAN+U can choose the wrong magnetic order, or give one to a crystal that really has none."], "values": {"neel_temperature_K": 19, "mean_field_temperature_K": 44, "curie_weiss_temperature_K": -46, "model_keeps_the_order": true, "magnon_bandwidth_meV": null, "mean_spins_with_what_they_induce_μB": {"Fe": 4.0}, "chief_couplings": [{"pair": "Fe–Fe", "distance_Å": 3.11, "neighbours": 2, "spins": "opposed", "J_meV": -4.9}, {"pair": "Fe–Fe", "distance_Å": 6.12, "neighbours": 4, "spins": "opposed", "J_meV": -0.44}, {"pair": "Fe–Fe", "distance_Å": 6.22, "neighbours": 2, "spins": "parallel", "J_meV": -0.46}, {"pair": "Fe–Fe", "distance_Å": 6.87, "neighbours": 8, "spins": "parallel", "J_meV": 0.19}, {"pair": "Fe–Fe", "distance_Å": 7.12, "neighbours": 2, "spins": "parallel", "J_meV": -0.49}]}, "structure": {"cell": {"a": 7.118, "b": 9.962, "c": 3.109}, "sites": [["Fe", "2a", 0, 0, 0], ["Pd", "2b", 0.5, 0, 0], ["Pd", "4f", 0.25, 0.25, 0.5], ["O", "4j", 0, 0.1511, 0.5], ["O", "8p", 0.2094, 0.3734, 0]], "relaxed_in": "r²SCAN+U (U = 2.5 eV on Fe)", "starting_structure": "a calculated one from the Alexandria database"}, "ground_state": {"method": "r²SCAN+U", "program": "dft", "energy_above_hull_meV_per_atom": 23, "magnetic_order": "antiferromagnetic"}, "notes_on_the_results": {"notes": ["They are fitted to E = −Σ J e·e over pairs of unit vectors, so a positive J favours parallel spins. There are 5 couplings, out to 7.1 Å, which take in those of longer bonds. The fit misses the energies by 0.11 meV per spin, where those energies span 12 meV per spin.", "All of one atom's couplings add up to: Fe +11.2 meV. In such a sum each counts as positive where it favours this order. In the model, parallel spins lie 12 meV per spin above this order, with the structure held.", "Cooled in UppASD, the model ends in a spiral or canted state, 0.02 meV per spin below this order. That gain is only 0.4% of the cooled state's energy. In that state the Fe–Fe pairs at 6.12 Å that are opposed in this order have a mean cosine of −0.87, and the Fe–Fe pairs at 7.12 Å that are parallel in this order have a mean cosine of +0.50. That is so near to this order that it counts as the same.", "Since this order isn't stable in the model, it has no magnons."]}, "run_times": {"this_property": ["r²SCAN+U single point, 6 runs (20 atoms, spin-polarised): from 39 s (84 k-points) to 42 s (105 k-points) on 4 vCPUs (AMD EPYC), summing to 4.0 min.", "r²SCAN+U single point, 10 runs (spin-polarised): from 11 s (20 atoms, 80 k-points) to 35 s (40 atoms, 45 k-points) on 16 vCPUs (AMD EPYC), summing to 3.1 min.", "UppASD, classical Heisenberg Monte Carlo temperature scan with the model's ground state (2 spins and 18 couplings per cell, supercells of some thousands of spins): 39 s on 16 vCPUs (AMD EPYC).", "Together these used 76 vCPU-minutes."]}}